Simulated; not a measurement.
{"formula": "BaSr9Ca2", "space_group": "P4/mmm", "property": "electric field gradients and quadrupole couplings", "method": {"name": "r²SCAN", "program": "dft", "known_error": "In our tests on 74 crystals, none a known magnet or with a U, 83 quadrupole couplings lay typically 10% from the measured ones, but small ones can be far off, and in four salts with nearly degenerate d orbitals Fe's Mössbauer splittings were mostly 1.6 to 3 times too large."}, "notes": ["The gradients are those of the magnetic state, whose order, uneven filling of the orbitals or slight distortion can give a site a gradient or an asymmetry that the structure's symmetry forbids."], "caution": "Some of these results are doubtful; see the notes after them.", "structure": {"cell": {"a": 6.057, "c": 18.186}, "sites": [["Ba", "1a", 0, 0, 0], ["Sr", "1c", 0.5, 0.5, 0], ["Sr", "2e", 0, 0.5, 0.5], ["Sr", "2h", 0.5, 0.5, 0.3393], ["Sr", "4i", 0, 0.5, 0.1771], ["Ca", "2g", 0, 0, 0.3383]], "relaxed_in": "r²SCAN", "starting_structure": "a calculated one from the Alexandria database"}, "values": {"sites": null}, "ground_state": {"method": "r²SCAN", "program": "dft", "energy_above_hull_meV_per_atom": 25, "magnetic_order": "ferromagnetic", "kind_of_order_is_decided_in_this_method": false}, "notes_on_the_results": {"notes": ["The gradients are for atoms at rest. Vzz is the tensor's principal value of largest size, in 10²¹ V/m², and η its asymmetry. C_Q is the size of eQVzz/h, for ¹³⁷Ba, which has spin 3/2 and Q = +236 mb (Stone, IAEA, INDC(NDS)-0833, 2021). A site's number counts its element's sites in the structure's order. None is given as a value, since a gradient at Ba didn't settle.", "The gradient at Ba didn't settle, since its Vzz of about +0.06 changes by 0.07 on a coarser mesh of k-points.", "Vzz at other sites: Sr1 −1.73, Sr2 −0.39, Sr3 +0.65, Sr4 −0.37, Ca +0.05.", "At another element's site that isn't called unsure, a coarser mesh of k-points may change the gradient by up to a quarter, or by 0.04 × 10²¹ V/m² where it is small.", "The remaining notes are on the crystal's structure and ground state.", "The magnetic order is undecided, since the lowest states are too close to rank with confidence. DFT often gives a metal weak moments that the real one lacks, so this one's may not be real."]}, "run_times": {"this_property": ["r²SCAN single point with electric field gradients, 2 runs (12 atoms, spin-polarised): 6.9 min (128 k-points) and 14 min (288 k-points) on 16 vCPUs (AMD EPYC)."]}}